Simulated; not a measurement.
{"material": "Pmmn CuTe(001) on P-6m2 LiPd(10-11)", "family": "joints between two conductors", "design": {"substrate": "LiPd", "film": "CuTe", "fit": 1}, "method": "One abrupt interface between two stoichiometric slabs in vacuum, at 0 K, with the film strained to the substrate. Indices are on the axes of each space group's standard setting. Each crystal was relaxed beforehand in r²SCAN+rVV10 in VASP. The learned potential PET-MAD ranked its faces and endings, and with D3 chose the arrangement, and but for magnetic metals and some other magnets set the film's thinning and inner displacements and each slab's far face, which DFT holds as they are. r²SCAN+rVV10 in our DFT code (PAW, 480 eV, dipole correction) relaxed up to 6 Å on each side of the interface, and the same atoms of each slab alone, for up to three pairs of endings. The values are those of the pair with the highest work of separation less the cost of its two cuts, which is the potential's less what the bare slabs gain in DFT.", "check_against_measurements": {"summary": "The works were compared with published values for 30 pairs. The 6 pairs of solid elements, whose values rest on estimated surface energies, were 0.27 J/m² off (root mean square), but the 24 of a metal on a carbide, nitride or boride, mostly measured as liquid drops and then raised by 28% (the median by which the solid metals' calculated surface energies exceed their liquids' measured surface tensions), were 1.3 J/m² too high on average, and their differences hardly beat predicting none (1.15 against 1.26 J/m²). The work functions of 41 faces, nearly all of elements, were 0.31 eV off, and 0.11 eV too low on average. Works between other compounds, and the distance, are unchecked. About a fifth of the library was added after this comparison: most of its magnets, ordered alloys and semimetals, every crystal of over 24 atoms, and those with Pr, Nd or a noble gas.", "properties": {"work of separation": {"bar": "missed, with an error in a change of 1.18 J/m², against a bar of 0.45 and 1.44 for predicting no change", "least_change_taken_as_resolved": "1.45 J/m²"}, "contact potential": {"bar": "missed, with an error in a change of 0.41 eV, against a bar of 0.30 and 0.82 for predicting no change", "least_change_taken_as_resolved": "0.45 eV"}}}, "warnings": ["Nothing tests how far the two crystals would react in time, or whether this interface could be grown. Other faces, endings or oxygen contents can give very different values."], "caution": "Some of these results are doubtful; see the notes after them.", "substrate": {"formula": "LiPd", "space_group": "P-6m2", "lattice_lengths_A": [2.76, 2.76, 4.127], "face": "(10-11)", "cells_in_the_ending": 1, "outer_planes_before_relaxing": "Li, Pd at 0.3 Å, Li at 2.1 Å, Pd at 2.4 Å", "on_the_relaxed_bare_face": "each element's outermost atom lies at a depth of 0.0 Å for Li and 0.6 Å for Pd", "bare_work_function_eV": 3.69}, "film": {"formula": "CuTe", "space_group": "Pmmn", "lattice_lengths_A": [3.195, 3.984, 7.101], "face": "(001)", "cells_in_the_ending": 1, "outer_planes_before_relaxing": "Te, Cu at 1.7 Å, Cu at 2.2 Å", "on_the_relaxed_bare_face": "each element's outermost atom lies at a depth of 0.0 Å for Te and 1.6 Å for Cu", "note": "The lattice lengths are the unstrained crystal's, and the bare levels the strained film's.", "bare_work_function_eV": 4.79}, "fit": "6 cells of CuTe(001) on 6 of LiPd(10-11), with [010] along [1-210], in 79.0 Å² and 120 atoms; the film is strained by +3.9% and −0.5% in the plane and −2.2% along its normal", "values": {"work_of_separation_J_per_m2": 1.26, "shortest_distance_across_A": 2.57, "contact_potential_eV": 1.1}, "standard_errors": {}, "definitions": {"work_of_separation_J_per_m2": "The energy to part the interface into two relaxed slabs, with the film still strained.", "shortest_distance_across_A": "The shortest distance between an atom of the substrate and one of the film.", "contact_potential_eV": "The film's work function less the substrate's, on the bare faces that join."}, "search": ["the learned potential PET-MAD, with D3's dispersion, relaxed 32 placings, and has a work of separation of 1.52 J/m² for this one", "LiPd ends, before relaxing and in one cell of its face, in Li, Pd at 0.3 Å, Li at 2.1 Å, Pd at 2.4 Å", "CuTe ends, before relaxing and in one cell of its face, in Te, Cu at 1.7 Å, Cu at 2.2 Å"], "other_endings": [], "bonding": "shortest distance across 2.57 Å (Te–Li, the film's atom first); contacts within 1.17 times their covalent radii and 0.7 Å of both atoms' shortest: Te–Li 15.2 per nm² at 2.57–3.03 Å, Te–Pd 8.9 per nm² at 2.66–3.17 Å, Cu–Li 3.8 per nm² at 2.94–3.03 Å", "structure": {"cell_A": [[-8.281, 0.0, 0.0], [0.0, -9.539, 0.0], [0.0, 0.0, 38.4]], "symbols": "Pd Li Pd Li Pd Li Pd Li Pd Li Pd Li Pd Li Pd Li Pd Li Pd Li Pd Li Pd Li Pd Li Pd Li Pd Li Pd Li Pd Li Pd Li Pd Li Pd Li Pd Li Pd Li Pd Li Pd Li Pd Li Pd Li Pd Li Pd Li Pd Li Pd Li Pd Li Pd Li Pd Li Pd Li Pd Li Pd Li Te Cu Cu Te Te Cu Cu Te Te Cu Cu Te Te Cu Cu Te Te Cu Cu Te Te Cu Cu Te Te Cu Cu Te Te Cu Cu Te Te Cu Cu Te Te Cu Cu Te Te Cu Cu Te Te Cu Cu Te", "substrate_atoms": 72, "positions_from_the_learned_potential_A": [[-5.51, -3.91, 7.6], [-5.52, -1.38, 7.6], [-6.9, -2.65, 9.57], [-6.9, -0.12, 9.83], [-5.52, -1.44, 11.61], [-6.9, -3.63, 11.92], [-6.9, -0.24, 13.62], [-5.52, -2.39, 14.02], [-6.89, -3.78, 15.79], [-6.88, -1.18, 16.06], [-5.52, -2.54, 17.78], [-6.79, -4.8, 18.36], [-2.75, -3.91, 7.6], [-2.76, -1.38, 7.6], [-4.14, -2.65, 9.57], [-4.14, -0.12, 9.83], [-2.76, -1.44, 11.61], [-4.14, -3.63, 11.92], [-4.14, -0.23, 13.65], [-2.77, -2.4, 14.01], [-4.14, -3.73, 15.69], [-4.17, -1.07, 16.2], [-2.76, -2.53, 17.77], [-4.14, -4.82, 17.89], [-4.13, -8.68, 7.6], [-4.14, -6.15, 7.6], [-5.52, -7.42, 9.57], [-5.52, -4.89, 9.83], [-4.14, -6.21, 11.61], [-5.52, -8.4, 11.92], [-5.52, -4.96, 13.65], [-4.14, -7.17, 13.97], [-5.54, -8.54, 15.63], [-5.55, -5.96, 15.96], [-4.16, -7.47, 17.66], [-5.78, -9.45, 18.68], [-8.27, -3.91, 7.6], [-8.28, -1.38, 7.6], [-1.38, -2.65, 9.57], [-1.38, -0.12, 9.83], [-8.28, -1.44, 11.61], [-1.38, -3.63, 11.92], [-1.38, -0.23, 13.62], [-8.28, -2.42, 14.03], [-1.39, -3.78, 15.78], [-1.44, -1.19, 16.04], [-8.28, -2.53, 17.8], [-1.48, -4.79, 18.34], [-1.37, -8.68, 7.6], [-1.38, -6.15, 7.6], [-2.76, -7.42, 9.57], [-2.76, -4.89, 9.83], [-1.38, -6.21, 11.61], [-2.76, -8.4, 11.92], [-2.76, -4.97, 13.65], [-1.38, -7.16, 13.97], [-2.75, -8.54, 15.64], [-2.75, -5.96, 15.96], [-1.41, -7.38, 17.67], [-2.62, -9.45, 18.55], [-6.89, -8.68, 7.6], [-6.9, -6.15, 7.6], [-8.28, -7.42, 9.57], [-0.0, -4.89, 9.83], [-6.9, -6.21, 11.61], [-0.0, -8.4, 11.92], [-8.28, -4.97, 13.69], [-6.91, -7.16, 13.96], [-0.01, -8.54, 15.61], [-0.0, -5.93, 16.08], [-6.89, -7.38, 17.67], [-0.04, -9.49, 17.91], [-6.22, -2.95, 30.8], [-0.0, -2.95, 29.2], [-6.21, -1.35, 28.63], [-8.28, -1.36, 27.04], [-6.18, -2.85, 24.0], [-8.27, -2.69, 22.51], [-6.2, -1.16, 21.8], [-8.28, -1.31, 20.2], [-2.08, -2.95, 30.8], [-4.14, -2.95, 29.2], [-2.07, -1.35, 28.63], [-4.14, -1.36, 27.04], [-2.08, -2.86, 24.01], [-4.13, -2.72, 22.42], [-2.06, -1.16, 21.82], [-4.13, -1.58, 20.04], [-6.22, -6.13, 30.8], [-0.0, -6.13, 29.2], [-6.21, -4.53, 28.63], [-8.28, -4.54, 27.04], [-6.24, -6.21, 24.04], [-8.27, -6.39, 22.44], [-6.2, -4.56, 22.04], [-0.02, -4.44, 20.53], [-2.08, -6.13, 30.8], [-4.14, -6.13, 29.2], [-2.07, -4.53, 28.63], [-4.14, -4.54, 27.04], [-2.03, -6.2, 24.04], [-4.14, -6.28, 22.57], [-2.12, -4.56, 22.04], [-4.16, -4.64, 20.44], [-6.22, -9.31, 30.8], [-0.0, -9.31, 29.2], [-6.21, -7.71, 28.63], [-8.28, -7.72, 27.04], [-6.21, -9.31, 24.06], [-8.28, -9.22, 22.49], [-6.2, -7.89, 21.84], [-8.28, -7.53, 20.03], [-2.08, -9.31, 30.8], [-4.14, -9.31, 29.2], [-2.07, -7.71, 28.63], [-4.14, -7.72, 27.04], [-2.07, -9.31, 24.07], [-4.14, -9.37, 22.49], [-2.07, -7.88, 21.85], [-4.13, -7.68, 20.28]], "relaxed_positions_A": [[-5.51, -3.91, 7.6], [-5.52, -1.38, 7.6], [-6.9, -2.65, 9.57], [-6.9, -0.12, 9.83], [-5.52, -1.44, 11.61], [-6.9, -3.63, 11.92], [-6.9, -0.25, 13.63], [-5.51, -2.39, 14.05], [-6.9, -3.82, 15.8], [-6.83, -1.23, 16.12], [-5.53, -2.63, 17.87], [-6.74, -4.93, 18.45], [-2.75, -3.91, 7.6], [-2.76, -1.38, 7.6], [-4.14, -2.65, 9.57], [-4.14, -0.12, 9.83], [-2.76, -1.44, 11.61], [-4.14, -3.63, 11.92], [-4.14, -0.24, 13.67], [-2.77, -2.39, 14.05], [-4.14, -3.75, 15.73], [-4.15, -0.98, 16.49], [-2.76, -2.62, 17.87], [-4.15, -4.97, 17.91], [-4.13, -8.68, 7.6], [-4.14, -6.15, 7.6], [-5.52, -7.42, 9.57], [-5.52, -4.89, 9.83], [-4.14, -6.21, 11.61], [-5.52, -8.4, 11.92], [-5.52, -4.96, 13.67], [-4.14, -7.18, 13.95], [-5.54, -8.55, 15.6], [-5.53, -6.01, 15.98], [-4.14, -7.58, 17.65], [-6.01, -9.34, 19.27], [-8.27, -3.91, 7.6], [-8.28, -1.38, 7.6], [-1.38, -2.65, 9.57], [-1.38, -0.12, 9.83], [-8.28, -1.44, 11.61], [-1.38, -3.63, 11.92], [-1.38, -0.25, 13.63], [-8.28, -2.43, 14.06], [-1.39, -3.82, 15.8], [-1.45, -1.23, 16.13], [-8.29, -2.66, 17.86], [-1.55, -4.93, 18.44], [-1.37, -8.68, 7.6], [-1.38, -6.15, 7.6], [-2.76, -7.42, 9.57], [-2.76, -4.89, 9.83], [-1.38, -6.21, 11.61], [-2.76, -8.4, 11.92], [-2.76, -4.96, 13.67], [-1.38, -7.16, 13.96], [-2.74, -8.56, 15.6], [-2.76, -6.01, 15.98], [-1.4, -7.46, 17.67], [-2.31, -9.4, 19.13], [-6.89, -8.68, 7.6], [-6.9, -6.15, 7.6], [-8.28, -7.42, 9.57], [-0.0, -4.89, 9.83], [-6.9, -6.21, 11.61], [-0.0, -8.4, 11.92], [-8.28, -4.97, 13.71], [-6.9, -7.16, 13.96], [0.0, -8.58, 15.58], [-0.0, -5.97, 16.12], [-6.87, -7.46, 17.67], [0.02, -9.59, 17.9], [-6.22, -2.92, 30.97], [-0.0, -2.92, 29.37], [-6.21, -1.32, 28.8], [-8.28, -1.33, 27.2], [-6.17, -2.87, 24.01], [-8.27, -2.59, 22.58], [-6.21, -1.06, 21.92], [-8.29, -1.29, 20.26], [-2.08, -2.92, 30.97], [-4.14, -2.92, 29.37], [-2.07, -1.32, 28.8], [-4.14, -1.33, 27.2], [-2.09, -2.87, 24.01], [-4.13, -2.59, 22.45], [-2.07, -1.06, 21.91], [-4.15, -1.58, 20.02], [-6.22, -6.1, 30.97], [-0.0, -6.1, 29.37], [-6.21, -4.5, 28.8], [-8.28, -4.51, 27.2], [-6.24, -6.15, 24.04], [-8.27, -6.47, 22.47], [-6.2, -4.54, 22.02], [-0.01, -4.38, 20.52], [-2.08, -6.1, 30.97], [-4.14, -6.1, 29.37], [-2.07, -4.5, 28.8], [-4.14, -4.51, 27.2], [-2.02, -6.14, 24.03], [-4.13, -6.34, 22.61], [-2.1, -4.53, 22.02], [-4.15, -4.61, 20.45], [-6.22, -9.28, 30.97], [-0.0, -9.28, 29.37], [-6.21, -7.68, 28.8], [-8.28, -7.69, 27.2], [-6.21, -9.29, 24.21], [-8.27, -9.2, 22.68], [-6.18, -7.95, 21.94], [-8.28, -7.47, 19.98], [-2.08, -9.28, 30.97], [-4.14, -9.28, 29.37], [-2.07, -7.68, 28.8], [-4.14, -7.69, 27.2], [-2.06, -9.29, 24.21], [-4.14, -9.35, 22.7], [-2.08, -7.95, 21.94], [-4.12, -7.67, 20.31]], "largest_force_eV_per_A": 0.059}, "notes_on_the_results": {"warnings": ["The joined cell has rearranged, moving an atom of Li in LiPd by 1.3 Å, and another search could end elsewhere.", "The crystals have begun to react or mix, and the values include that. These atoms have lost at least half of their shortest bonds to their own crystal, and are bonded to the other: 2 Li of LiPd (from Li to Te)."]}, "run_times": ["structure search with the learned potential PET-MAD and D3 (120 atoms): 158 s on 16 vCPUs (AMD EPYC).", "r²SCAN+rVV10 relaxation of a slab in our DFT code, 3 runs (48 to 120 atoms): 32 to 539 s each on 16 vCPUs (Intel Xeon).", "r²SCAN+rVV10 single point of a slab in our DFT code, 3 runs (48 to 120 atoms): 92 to 374 s each on 16 vCPUs (Intel Xeon)."]}